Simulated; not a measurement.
{"formula": "Ag3Au6Al", "space_group": "P2_1/m", "property": "electric field gradients and quadrupole couplings", "method": {"name": "r²SCAN", "program": "dft", "known_error": "These runs use's own PAW data, which differ from the ground state's."}, "notes": ["The gradients are for atoms at rest. Vzz is the tensor's principal value of largest size. A coupling is the size of eQVzz/h, for the isotope's tabulated quadrupole moment Q (Stone, IAEA, INDC(NDS)-0833, 2021). A site's number counts its element's sites in the structure's order.", "Spin–orbit coupling is left out, which can move the gradients at and beside Au. In our tests it moved some heavy elements' by next to nothing, and Bi's in Bi₂Se₃ by over half."], "caution": "Some of these results are doubtful; see the notes after them.", "structure": {"cell": {"a": 9.018, "b": 4.147, "c": 9.194, "beta": 92.29}, "sites": [["Ag", "2e", 0.0517, 0.25, 0.4014], ["Ag", "2e", 0.252, 0.25, 0.0162], ["Ag", "2e", 0.8464, 0.25, 0.7901], ["Au", "2e", 0.1505, 0.25, 0.7012], ["Au", "2e", 0.3766, 0.25, 0.3294], ["Au", "2e", 0.5486, 0.25, 0.8889], ["Au", "2e", 0.6554, 0.25, 0.1869], ["Au", "2e", 0.7308, 0.25, 0.4921], ["Au", "2e", 0.9516, 0.25, 0.0972], ["Al", "2e", 0.4355, 0.25, 0.619]], "relaxed_in": "r²SCAN", "starting_structure": "a calculated one from the Alexandria database"}, "values": {"sites": {"Ag1": {"Vzz_1e21_V_per_m2": -1.69, "asymmetry": 0.89}, "Ag2": {"Vzz_1e21_V_per_m2": 2.0, "asymmetry": 0.07}, "Ag3": {"Vzz_1e21_V_per_m2": 1.58, "asymmetry": 0.52}, "Au1": {"Vzz_1e21_V_per_m2": -4.67, "asymmetry": 0.43, "Vzz_axis": "along b", "isotope": "197Au", "quadrupole_coupling_size_MHz": 61.8, "highest_NQR_line_MHz": 31.8}, "Au2": {"Vzz_1e21_V_per_m2": 11.1, "asymmetry": 0.53, "Vzz_axis": "at 43° to its shortest bond (to Al)", "isotope": "197Au", "quadrupole_coupling_size_MHz": 147, "highest_NQR_line_MHz": 77.0}, "Au3": {"Vzz_1e21_V_per_m2": 3.64, "asymmetry": 0.15, "Vzz_axis": "at 67° to its shortest bond (to Al)", "isotope": "197Au", "quadrupole_coupling_size_MHz": 48.2, "highest_NQR_line_MHz": 24.2}, "Au4": {"Vzz_1e21_V_per_m2": -4.53, "asymmetry": 0.57, "Vzz_axis": "at 49° to its shortest bond (to Au)", "isotope": "197Au", "quadrupole_coupling_size_MHz": 59.9, "highest_NQR_line_MHz": 31.5}, "Au5": {"Vzz_1e21_V_per_m2": 9.78, "asymmetry": 0.58, "Vzz_axis": "at 53° to its shortest bond (to Al)", "isotope": "197Au", "quadrupole_coupling_size_MHz": 129, "highest_NQR_line_MHz": 68.2}, "Au6": {"Vzz_1e21_V_per_m2": -3.86, "asymmetry": 0.96, "Vzz_axis": "at 20° to its shortest bond (to Au)", "isotope": "197Au", "quadrupole_coupling_size_MHz": 51.0, "highest_NQR_line_MHz": 29.2}, "Al": {"Vzz_1e21_V_per_m2": -1.1, "asymmetry": 0.59, "isotope": "27Al", "quadrupole_coupling_size_MHz": 3.89, "highest_NQR_line_MHz": 1.1}}}, "ground_state": {"method": "r²SCAN", "program": "dft", "energy_above_hull_meV_per_atom": 14, "magnetic_order": "none"}, "notes_on_the_results": {"notes": ["At Au1, a coarser mesh of k-points changes the gradient by 7%.", "At Au3, a coarser mesh of k-points changes the gradient by 9%.", "At Au6, a coarser mesh of k-points changes the gradient by 9%.", "By Löwdin's projections in the DFT code, Au1's d orbitals hold 9.76 electrons, and dxy + dx²−y² − (dxz + dyz)/2 − dz² is −0.01, with z along the axis of Vzz; Au2's d orbitals hold 9.69 electrons, and dxy + dx²−y² − (dxz + dyz)/2 − dz² is −0.01, with z along the axis of Vzz; Au5's d orbitals hold 9.71 electrons, and dxy + dx²−y² − (dxz + dyz)/2 − dz² is −0.01, with z along the axis of Vzz. These counts move charge from anions to cations, so they compare only between sites with like neighbours, and to about 0.03 electron. A positive imbalance makes Vzz more positive, but uneven p orbitals, which aren't counted, often outweigh it.", "The gradient at Au1, Au2, Au3, Au4, Au5 and Au6 is less sure than the known error says. Those of linear gold(I) were 11 to 38% too small, and those of square-planar gold(III) up to 1.9 mm/s off, most of all where the measured one is near zero.", "At Ag1, Ag2, Ag3 and Al, a coarser mesh of k-points may change the gradient by up to a quarter, or by 0.04 × 10²¹ V/m² where it is small.", "Where the asymmetry is near 1, Vzz's sign and axis say little."]}, "run_times": {"this_property": ["r²SCAN single point with electric field gradients (20 atoms, 550 k-points): 2.1 min on 16 vCPUs (Intel Xeon).", "r²SCAN single point with electric field gradients on a coarser k-mesh as a check (20 atoms, 256 k-points): 56 s on 16 vCPUs (Intel Xeon).", "r²SCAN single point (20 atoms, 256 k-points): 69 s on 16 vCPUs (Intel Xeon).", "Together these used 67 vCPU-minutes."]}}